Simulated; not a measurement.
{"formula": "Tl2MgGeCl6", "space_group": "R-3", "property": "Bader charges", "method": {"name": "r²SCAN+rVV10, with Bader's analysis of the density", "program": "our DFT code", "known_error": "In our tests on over 100 crystals, our DFT code's and VASP's mean charges of an element differed by 0.01 e in the median, and by about 0.3 e at most, in perchlorates, where our DFT code's match a calculation with all the electrons."}, "notes": ["A Bader charge is not an oxidation state: in a salt it's usually smaller, and in an alloy it also counts how the atoms share the space.", "Our own script averages the atoms' charges, and gives any maximum of the density on a bond between two like atoms of a non-metal or metalloid to those atoms.", "The values leave out spin–orbit coupling.", "The remaining notes are on the crystal's structure and ground state.", "Without spin–orbit coupling, the gap in r²SCAN+rVV10 of a halide of Tl or Pb is typically about 10% too narrow."], "values": {"mean_charges_e": {"Tl": 0.79, "Mg": 1.74, "Ge": 1.23, "Cl": -0.76}, "mean_basin_volumes_Å3": {"Tl": 31.1, "Mg": 5.4, "Ge": 15.4, "Cl": 29.1}}, "structure": {"cell": {"a": 7.202, "c": 17.19}, "sites": [["Tl", "6c", 0, 0, 0.2485], ["Mg", "3a", 0, 0, 0], ["Ge", "3b", 0, 0, 0.5], ["Cl", "18f", 0.0114, 0.4505, 0.7487]], "relaxed_in": "r²SCAN+rVV10", "starting_structure": "a calculated one from the Alexandria database"}, "ground_state": {"method": "r²SCAN+rVV10", "program": "our DFT code", "energy_above_hull_meV_per_atom": 46, "magnetic_order": "none"}, "run_times": {"this_property": ["Our DFT code, r²SCAN+rVV10 single point with Bader charges (10 atoms, 162 k-points): 26 s on 4 vCPUs (Intel Xeon)."]}}